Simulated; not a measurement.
{"formula": "ZnWO4", "space_group": "P2/c", "property": "point defect", "of": {"defect": "O vacancy", "site": ["O", "4g", 0.2832, 0.394, 0.0635]}, "method": {"name": "DD-RSH-CAM supercell at one k-point, with the atoms held where r²SCAN left them after a search in PBEsol, and corrected for its size", "program": "VASP 6.6.1, with our DFT code for the band gap and the permittivities, and pydefect 0.10.1 for the correction", "known_error": "Seven anion vacancies' levels were 0.2 eV from measured ones on average."}, "notes": ["The remaining notes are on the crystal's structure and ground state.", "In a wide-gap oxide of Ti, V, Nb, Ta, Mo or W, the gap in r²SCAN is typically 0 to 15% below the measured edge of absorption, by our tests."], "caution": "Some of these results are doubtful; see the notes after them.", "structure": {"cell": {"a": 4.675, "b": 5.725, "c": 4.912, "beta": 90.56}, "sites": [["Zn", "2e", 0, 0.1795, 0.25], ["W", "2f", 0.5, 0.683, 0.25], ["O", "4g", 0.2438, 0.124, 0.5969], ["O", "4g", 0.2832, 0.394, 0.0635]], "relaxed_in": "r²SCAN", "starting_structure": "a measured one from the Crystallography Open Database"}, "values": {"host_band_gap_eV": 5.48, "stable_charges": [2, 1, 0, -2], "further_charges_may_be_stable": true, "transition_levels": [{"charges": "+2/+1", "above_valence_band_eV": 3.82, "below_conduction_band_eV": 1.66}, {"charges": "+1/0", "above_valence_band_eV": 4.28, "below_conduction_band_eV": 1.2}, {"charges": "0/-2", "above_valence_band_eV": 4.86, "below_conduction_band_eV": 0.63}]}, "ground_state": {"method": "r²SCAN", "program": "our DFT code", "energy_above_hull_meV_per_atom": 0, "magnetic_order": "none"}, "notes_on_the_results": {"notes": ["Charges from +2 to −4 were calculated, in a supercell of 96 atoms whose images lie 11.0 Å apart. There, at one mean-value k-point, away from Γ, VASP relaxed 17 defect structures with PBEsol, and then, with r²SCAN, the best at each charge that the defect held. A relaxation stops, often at its first step in the second functional, once it is predicted to gain under 4 meV more in the first or 8 meV in the second, and that gain is counted. One that runs out of steps may have up to 50 meV left. The size correction (after Kumagai and Oba) uses a static permittivity of 14 to 22 by axis. Of two sites it is on the one that is lowest at a charge of +2, by 0.03 eV in PBEsol. Its other charges were started only there, and on another site its levels may differ.", "VASP then ran DD-RSH-CAM on seven of the defect's structures and on the perfect cell, with the atoms held. Those are the states that were stable in r²SCAN or might become so, and the hybrid hasn't tested any other charge. The valence-band top is the perfect cell's highest level, moved by r²SCAN's step from its k-point to the true top, and the gap of 5.5 eV is DD-RSH-CAM's by our DFT code. These values leave out spin–orbit coupling, which hardly changes the ground state's gap. DD-RSH-CAM's share of exact exchange falls from 100% at short range to 20% at long range, which is the inverse of the crystal's electronic permittivity, and is half way between at 0.3 Å. Where a band edge is made of d levels whose shell isn't full, DD-RSH-CAM's gap can be far too wide: by 1 to 3 eV in the monoxides from MnO to NiO (Liu et al., 2020, J. Phys.: Condens. Matter 32, 015502). In our tests it is 0.7 eV too wide in TiO₂, whose shell is empty, and in LiCoO₂, whose cobalt has no moment, it is 6.5 eV where HSE06 gives 4.2.", "The study in r²SCAN has these doubts. A charge more negative than −2 would be unusual for this defect, and isn't counted. Whether a charge more negative than −2 is stable isn't known, since that turns on an energy that this method can't give. The hybrid ran only on its structures, so a level beside a charge of −3 isn't settled here either.", "As the Fermi level rises through the gap, the defect's charge seems to go from +2 to +1, then 0, then −2, then −3. (+2/+1) lies 3.82 eV above the valence-band top and 1.66 eV below the conduction-band bottom. (+1/0) lies 4.28 eV above the valence-band top and 1.20 eV below the conduction-band bottom. (0/−2) lies 4.86 eV above the valence-band top and 0.63 eV below the conduction-band bottom. It takes more than one electron at once, but there the charge −1 lies 0.02 eV higher, so near that a negative U isn't shown. (−2/−3) isn't settled, and came out 5.04 eV above the valence-band top and 0.44 eV below the conduction-band bottom.", "Counting from the valence-band top, the study from r²SCAN's energies, in HSE06's gap of 4.4 eV, has (+2/+1) at 3.17 eV; (+1/0) at 3.41 eV; (0/−1) at 4.08 eV; (−1/−2) at 4.10 eV; (−2/−3) at 4.36 eV. That puts (+2/+1) 1.21 eV, (+1/0) 0.98 eV, (0/−1) 0.31 eV, (−1/−2) 0.28 eV and (−2/−3) 0.03 eV below HSE06's conduction-band bottom. Not all of that study's levels are settled.", "At a charge of +2, its 2 nearest W (at first 1.90 to 2.14 Å away) move about 0.2 Å outwards, and its nearest Zn (at first 2.03 Å away) moves about 0.35 Å outwards. At a charge of +1, with one unpaired electron and 76% of the atoms' spin on one W, its 2 nearest W (at first 1.90 to 2.14 Å away) move about 0.15 Å outwards, and its nearest Zn (at first 2.03 Å away) moves about 0.25 Å outwards. At a charge of 0, its 2 nearest W (at first 1.90 to 2.14 Å away) move by under 0.05 Å on average, and its nearest Zn (at first 2.03 Å away) moves about 0.15 Å inwards. At a charge of −2, its 2 nearest W (at first 1.90 to 2.14 Å away) move about 0.2 Å inwards, and its nearest Zn (at first 2.03 Å away) moves about 0.65 Å inwards. At a charge of −3, with one unpaired electron and 54% of the atoms' spin on one W, its 2 nearest W (at first 1.90 to 2.14 Å away) move about 0.25 Å inwards, and its nearest Zn (at first 2.03 Å away) moves about 0.65 Å inwards.", "At a charge of −4, DD-RSH-CAM leaves a force of 1.3 eV/Å, net of any in the perfect cell, on an atom of a localised state that misses being stable by 0.03 eV, so that state might gain up to some tenths of an eV by relaxing.", "At a charge of −3 the defect has more electrons than its kind usually holds. The extra electrons may be trapped on the host's atoms beside it, and no run shows whether they would be lower if trapped far away.", "The remaining notes are on the crystal's structure and ground state.", "Learned potentials relaxed some other structures of this formula and put them higher, and DFT didn't calculate them, so one may still be lower."]}, "run_times": {"this_property": ["Our DFT code, r²SCAN DFPT permittivity and Born charges with their ground state (12 atoms, 72 k-points, further k-points of its own for the field's response): 13 s on 4 vCPUs (Intel Xeon 6975P-C).", "Our DFT code, RPA@r²SCAN dielectric matrix at one q-point with its ground state (12 atoms, 4 k-points, 1,180 empty bands, 150 eV screening cutoff): 11 s on 16 vCPUs (AMD EPYC).", "Our DFT code, DD-RSH-CAM single point (12 atoms, 48 k-points): 24 s on 16 vCPUs (AMD EPYC).", "Our DFT code, DD-RSH-CAM's screened stand-in single point with band energies (12 atoms, 48 k-points, bands at 5 k-points): 52 s on 16 vCPUs (AMD EPYC).", "Our DFT code, r²SCAN single point (12 atoms, 72 k-points): 9 s on 4 vCPUs (Intel Xeon Platinum 8259CL).", "Our DFT code, HSE06 single point with band energies (12 atoms, 48 k-points, bands at 5 k-points): 36 s on 16 vCPUs (AMD EPYC).", "Our DFT code, r²SCAN single point with band energies (12 atoms, 160 k-points, bands at 4 k-points): 10 s on 4 vCPUs (Intel Xeon 6975P-C).", "Our DFT code, r²SCAN DFPT Γ-point phonons, permittivity and Born charges with their ground state (12 atoms, 72 k-points, further k-points of its own for the field's response): 55 s on 4 vCPUs (Intel Xeon 6975P-C).", "pydefect, finite-size charge corrections, 27 runs: 2 to 3 s each on 4 vCPUs, summing to 66 s.", "Its runs, timed or not, include those on the perfect crystal, and the semilocal search for the defect's structures."]}}